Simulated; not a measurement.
{"formula": "Ca5Bi3H", "space_group": "P6_3/mcm", "property": "relaxed structure and formation energy", "method": {"name": "r²SCAN+rVV10", "program": "dft"}, "notes": ["A learned potential took the relaxation's first steps, and DFT finished it. No distortion of lower symmetry was looked for, except any that an order of spins or orbitals brings, so the crystal may be unstable against one.", "The values with spin–orbit coupling rest on a further run, with no atom moved. All the others leave it out. In our tests on four compounds of Pb, formation energies lay 0.12 eV per atom below measured enthalpies on average without the coupling, and 0.03 below with it.", "The hull is built from a list of measured and predicted phases of these elements, in the same method. Most of those were relaxed by a learned potential and then loosely by DFT, which in a few left the potential's cell as it was.", "Without spin–orbit coupling, which lowers free atoms of Tl, Pb, Bi and Po, the cohesive energy is too high.", "A label such as Ca1 counts that element's sites, in the structure's order.", "The formation energy is relative to fcc Ca, rhombohedral Bi and H₂ molecules.", "Its two gaps alone don't show whether spin–orbit coupling has inverted the bands.", "Without spin–orbit coupling, the gap in r²SCAN+rVV10 of a compound of Pb, Bi or Po can be far wider than the real one, as it is in PbTe and Bi₂Te₃.", "With spin–orbit coupling a gap in r²SCAN+rVV10 is usually too narrow, unless the bands are inverted, so it needn't be nearer the real one than the gap without."], "caution": "Some of these results are doubtful; see the notes after them.", "values": {"formation_energy_eV_per_atom": -1.023, "energy_above_hull_meV_per_atom": 0, "cohesive_energy_eV_per_atom": 3.36, "band_gap_eV": 0.15, "gap_is_direct": false, "least_direct_gap_eV": 0.18, "density_g_per_cm3": 5.54, "volume_Å3_per_atom": 27.59, "magnetic_order": "none", "formation_energy_with_spin_orbit_eV_per_atom": -1.001, "band_gap_with_spin_orbit_eV": 0.05, "least_direct_gap_with_spin_orbit_eV": 0.09, "dimensions_of_bonding": 3, "is_polar": false, "nearest_neighbours_Å": {"Ca–H": 2.8, "Ca–Bi": 3.11}, "neighbours": {"Ca1": "6 Bi at 3.30 Å and 8 Ca (2 at 3.46 and 6 at 3.93 Å)", "Ca2": "2 H at 2.80 Å (76° apart), 5 Bi (2 at 3.11, 1 at 3.35 and 2 at 3.72 Å) and 6 Ca (2 at 3.80 and 4 at 3.93 Å)", "Bi": "9 Ca at 3.11 to 3.72 Å", "H": "6 Ca at 2.80 Å [HCa₆ octahedron, angles 86 to 94°]"}, "shortest_distances_of_other_pairs_Å": {"Bi–Bi": 3.99}, "lowest_mixture_of_other_formulas": [{"formula": "Ca3Bi2", "space_group": "Pnma", "share_of_atoms": 0.556, "formation_energy_eV_per_atom": -1.056, "structure_is_from": "our own calculations"}, {"formula": "Ca2BiH", "space_group": "P4/nmm", "share_of_atoms": 0.444, "formation_energy_eV_per_atom": -0.964, "structure_is_by_analogy": true}], "energy_above_that_mixture_meV_per_atom": -8}, "structure": {"cell": {"a": 9.106, "c": 6.915}, "sites": [["Ca", "4d", "1/3", "2/3", 0], ["Ca", "6g", 0.2412, 0, 0.25], ["Bi", "6g", 0.609, 0, 0.25], ["H", "2b", 0, 0, 0]], "relaxed_in": "r²SCAN+rVV10", "before_relaxation": {"source": "a guess, made by putting other elements into another crystal's structure, and relaxing or resizing it with learned potentials", "space_group": "P6_3/mcm", "cell": {"a": 9.144, "c": 6.925}, "sites": [["Ca", "4d", "1/3", "2/3", 0], ["Ca", "6g", 0.2418, 0, 0.25], ["Bi", "6g", 0.6108, 0, 0.25], ["H", "2b", 0, 0, 0]]}}, "notes_on_the_results": {"notes": ["With a gap as narrow as this crystal's, r²SCAN+rVV10 can put the wrong valley lowest, as it does in Ge.", "Another structure of this formula, one built by analogy with a form of Ca₅Sn₃H, in space group I4/mcm, lies 3 meV per atom below the crystal, which counts as a tie, and its volume is about 3% larger.", "The relaxed crystal is itself among the listed phases, one built by analogy with a form of Ca₅P₃H.", "No moments survive from a start with parallel spins.", "The band gap is indirect, from Γ to a point near k = (0.38, 0.21, 0). The least direct gap lies at Γ. Here k is in the reciprocal axes of the conventional cell."], "on_the_method": {"known_error": "On compounds with a large volume per atom in our tests, it missed measured formation enthalpies by 0.06 eV per atom and volumes by 1.7% on average. Its competing phases and elements may have used any of our builds. Put on one zero, their energies agreed within 0.13 meV per atom in nine of ten, but about one magnetic run in fifty ended in another state."}}, "run_times": {"relaxation_and_ground_state": ["The learned potential PET-MAD, first guess at the structure, which DFT may not use (18 atoms): 15 s on 4 vCPUs (AMD EPYC).", "r²SCAN+rVV10 single point, 4 runs (18 atoms, 36 k-points): from 8 s (light settings) to 19 s (spin-polarised) on 4 vCPUs (Intel Xeon), summing to 58 s.", "r²SCAN+rVV10 relaxation, 2 runs (18 atoms): 12 s (96 k-points, 2 steps) and 18 s (80 k-points, 6 steps) on 16 vCPUs (Intel Xeon).", "r²SCAN+rVV10 single point with band energies, 3 runs (18 atoms, 80 k-points): from 9 s (bands at 14 k-points) to 23 s (bands at 36 k-points) on 16 vCPUs (Intel Xeon), summing to 49 s.", "r²SCAN+rVV10+SOC single point with band energies, 2 runs (18 atoms, 36 k-points): 27 s (bands at 8 k-points) and 37 s (with a search for the band edges over many further k-points) on 16 vCPUs (Intel Xeon).", "Together these used 43 vCPU-minutes."]}}